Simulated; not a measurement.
{"formula": "La2Y3Ir2", "space_group": "C2/m", "property": "magnetic moments under pressure", "method": {"name": "r²SCAN, from cells of slightly less and more volume with the shape and atoms relaxed, at 0 K", "program": "dft", "known_error": "In our tests of r²SCAN on three strongly magnetic metals, the net moment's fall with pressure was within 12% of the measured one in two of them, but three times too small in YFe₂, and in 29 crystals whose d ln m/d ln V was 1 or more, another meta-GGA found no magnetic order in half, and typically differed by a factor of two in the rest."}, "notes": ["The values leave out spin–orbit coupling."], "caution": "Some of these results are doubtful; see the notes after them.", "values": {"log_moment_slope_with_log_volume": null, "hydrostatic_bulk_modulus_GPa": 44.9}, "structure": {"cell": {"a": 12.535, "b": 3.842, "c": 9.253, "beta": 116.53}, "sites": [["La", "4i", 0.3273, 0, 0.1979], ["Y", "2a", 0, 0, 0], ["Y", "4i", 0.1205, 0, 0.4219], ["Ir", "4i", 0.3223, 0, 0.7557]], "relaxed_in": "r²SCAN", "starting_structure": "a calculated one from the Alexandria database"}, "ground_state": {"method": "r²SCAN", "program": "dft", "energy_above_hull_meV_per_atom": 29, "magnetic_order": "ferromagnetic", "kind_of_order_is_decided_in_this_method": false}, "notes_on_the_results": {"notes": ["With 2% less and more volume (steps of 0.02 in ln V), and the shape and atoms relaxed, in the same magnetic order, the pressure changes by +0.95 and −0.85 GPa, which is a bulk modulus of 44.9 GPa. Each 1% of volume changes a by 0.45%, b by 0.21% and c by 0.38%, and the angles too.", "The integral of the spin density's size, which is 0.07 μB per atom, changes by −4.51% when squeezed and by +10.39% when stretched. Those make no single slope, as where the spin state changes. The squeezed side alone gives a d ln m/d ln V of 2.25 and the stretched side 5.20, and neither counts as a result.", "The remaining notes are on the crystal's structure and ground state.", "The magnetic order is undecided, since a rougher run with opposed spins, which are slight within the atomic spheres, ended near or below parallel spins and wasn't followed up. DFT often gives a metal weak moments that the real one lacks, so this one's may not be real.", "The moments vanish in a run with spin–orbit coupling, so the magnetic order that is given may exist only without it."]}, "run_times": {"this_property": ["r²SCAN relaxation in a fixed cell, 7 runs (7 atoms, 432 k-points, spin-polarised): from 71 s to 2.0 min (both of those: 4 steps) on 16 vCPUs (AMD EPYC), summing to 10 min."]}}